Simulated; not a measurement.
{"formula": "V3W2Ru", "space_group": "P4/mmm", "property": "plasma frequency and Fermi velocity", "method": {"name": "r²SCAN", "program": "The DFT code and BoltzTraP2 26.3.1", "known_error": "In our tests on 28 metals, its plasma frequencies missed the measured ones by 13% in the median and were mostly too high, most of all in the magnets Fe and FeSn, at 1.7 and 2.6 times the measured."}, "notes": ["BoltzTraP2 interpolated the bands from 1416 irreducible k-points. The sums over the Fermi surface are at 300 K, without spin–orbit coupling. The plasma frequency is Drude's, unscreened. All electrons are taken to have one mean free path λ, which isn't calculated. Correlations that make electrons heavier are left out."], "values": {"plasma_frequency_eV": 5.85, "rms_fermi_velocity_1e5_m_per_s": 6.09, "resistivity_times_mean_free_path_1e-16_ohm_m2": 9.37, "lowest_plasma_frequency_eV": 5.48, "highest_plasma_frequency_eV": 6.03, "resistivity_times_mean_free_path_along_best_axis_1e-16_ohm_m2": 8.99, "resistivity_times_mean_free_path_along_worst_axis_1e-16_ohm_m2": 10.3}, "structure": {"cell": {"a": 3.038, "c": 9.159}, "sites": [["V", "1a", 0, 0, 0], ["V", "2g", 0, 0, 0.336], ["W", "2h", 0.5, 0.5, 0.1687], ["Ru", "1d", 0.5, 0.5, 0.5]], "relaxed_in": "r²SCAN", "starting_structure": "a calculated one from the Alexandria database"}, "ground_state": {"method": "r²SCAN", "program": "dft", "energy_above_hull_meV_per_atom": 36, "magnetic_order": "none"}, "notes_on_the_results": {"notes": ["The plasma frequency is 6.03 eV in the ab plane and 5.48 along c, with a root mean square of 5.85. On their own k-mesh, these sums have 0.50 states per eV and atom at the Fermi level.", "The resistivity times λ is 8.99 × 10⁻¹⁶ Ω m² in the ab plane and 10.3 along c, with a harmonic mean of 9.37."]}, "run_times": {"this_property": ["r²SCAN single point with band energies, 5 runs (6 atoms, 486 k-points): from 9 s (bands at 98 k-points) to 21 s (bands at 320 k-points) on 4 vCPUs (AMD EPYC), summing to 80 s.", "r²SCAN single point with band energies, 2 runs (6 atoms, 486 k-points): 7 s (bands at 528 k-points) and 13 s (bands at 1,416 k-points) on 16 vCPUs (AMD EPYC).", "BoltzTraP2, band interpolation and Boltzmann transport, 4 runs (6 atoms, 8 bands): from 8 s (98 irreducible k-points) to 19 s (1,416 irreducible k-points) on 4 vCPUs (Intel Xeon), summing to 46 s.", "Together these used 14 vCPU-minutes."]}}